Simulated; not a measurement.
{"material": "amorphous Zr₅₆Ba₄₄ oxide", "nominal_atomic_percent": {"Ba": 17.19, "O": 60.94, "Zr": 21.88}, "how_its_cells_were_made": "The learned potential PET-MAD-S 1.6 cooled 6 melts of about 100 atoms (starting temperature 4200 to 4500 K) at 92 to 99 K/ps, with its pressure corrected to DFT's, to 45% of their starting temperature, and then to 300 K in a few ps. VASP, in r²SCAN+rVV10 without spin, then relaxed each glass's atoms and volume at 0 K. Springs kept the hot anions from pairing. So fast a quench leaves more disorder than a real glass has, and the composition may really crystallise or unmix.", "cell": "Number 1 of 6. One cell's values scatter about the glass's.", "atoms_in_the_cell": {"Ba": 17, "O": 61, "Zr": 22}, "structure": {"method": "A learned potential's quench, last relaxed in r²SCAN+rVV10 by our DFT code.", "cubic_cell_side_angstrom": 11.802, "positions_angstrom": {"Ba": [[3.46, 9.14, 8.93], [5.98, 5.74, 3.49], [0.91, 2.68, 6.45], [1.4, 4.01, 10.62], [3.84, 3.35, 1.55], [9.74, 0.34, 0.11], [1.48, 6.66, 5.84], [7.93, 9.72, 9.28], [6.2, 11.66, 5.98], [9.03, 6.37, 7.9], [8.4, 4.8, 0.77], [7.36, 9.46, 2.25], [4.73, 5.09, 8.82], [6.49, 2.48, 10.85], [1.84, 10.84, 5.85], [9.57, 3.51, 4.58], [11.02, 7.18, 11.48]], "O": [[6.05, 8.31, 4.42], [0.93, 9.93, 9.97], [10.43, 1.19, 5.75], [2.19, 5.07, 3.25], [1.23, 5.52, 0.88], [5.42, 2.47, 7.72], [9.17, 2.7, 11.11], [7.31, 11.35, 11.8], [1.18, 8.79, 7.36], [10.57, 5.09, 1.99], [10.51, 7.38, 5.56], [0.27, 11.62, 7.59], [3.95, 7.22, 2.48], [11.56, 5.09, 4.42], [9.8, 10.24, 7.14], [4.93, 3.17, 3.98], [3.99, 7.77, 5.92], [8.71, 1.5, 2.99], [11.74, 2.29, 3.36], [10.36, 11.23, 9.5], [6.37, 7.17, 8.53], [10.82, 4.93, 9.75], [0.0, 7.43, 2.51], [7.69, 3.95, 9.04], [6.12, 7.36, 1.03], [8.09, 1.17, 7.86], [1.21, 2.83, 1.09], [10.36, 8.14, 9.1], [7.23, 2.32, 5.25], [9.71, 8.62, 3.31], [3.5, 10.12, 11.45], [5.86, 0.31, 3.36], [6.56, 3.33, 1.79], [2.13, 8.2, 0.67], [11.26, 10.34, 4.65], [6.08, 4.62, 6.4], [8.49, 10.81, 4.55], [11.05, 11.61, 2.39], [8.47, 5.77, 3.58], [1.73, 2.16, 8.86], [6.17, 5.09, 11.03], [4.6, 0.73, 0.93], [4.7, 9.76, 2.07], [5.66, 9.7, 7.45], [3.98, 10.61, 4.52], [11.47, 9.53, 0.84], [5.84, 9.18, 10.92], [8.43, 7.14, 10.98], [0.85, 0.38, 11.63], [2.67, 1.33, 3.0], [2.69, 11.61, 8.89], [7.98, 8.29, 6.41], [2.99, 4.43, 6.56], [9.36, 3.75, 7.12], [3.36, 1.58, 6.51], [10.97, 1.91, 8.8], [4.15, 7.11, 10.68], [5.24, 0.35, 9.69], [1.78, 10.82, 2.14], [3.92, 2.97, 10.15], [1.91, 8.52, 3.82]], "Zr": [[9.69, 3.41, 9.33], [0.47, 4.21, 2.52], [0.95, 1.06, 2.02], [9.51, 9.15, 5.39], [6.73, 2.06, 3.29], [4.0, 11.61, 2.66], [7.36, 3.11, 7.21], [10.27, 6.57, 3.63], [6.48, 7.0, 10.81], [4.09, 8.67, 4.03], [5.36, 11.17, 11.38], [0.82, 0.44, 9.44], [9.96, 0.26, 4.03], [9.97, 0.47, 7.65], [4.27, 8.26, 0.53], [5.99, 8.01, 6.63], [1.95, 6.85, 2.22], [4.45, 3.28, 5.94], [0.05, 9.49, 2.85], [11.46, 9.54, 8.39], [3.76, 1.54, 8.72], [1.48, 10.15, 0.1]]}}, "density": {"method": "The volume that VASP's r²SCAN+rVV10 gave after the learned potential's quench.", "known_error": "It was 4% from the measured density (root mean square) in 45 oxide glasses and dense films.", "g_per_cm3": 5.37}, "thermal_conductivity": {"method": "Calculated by the harmonic theory of Allen and Feldman, in r²SCAN+rVV10 without spin, by our plane-wave PAW DFT code. That relaxed the cell's atoms again at its volume, to 0.003 eV/Å, and found its force constants by perturbation theory, at 500 eV and Γ. They were interpolated to 4×4×4 wavevectors, with the long-ranged forces of the Born charges. A mode's diffusivity sums its couplings to the others by the heat flux, and we gave that sum's delta function a Gaussian's standard deviation of 0.91 meV, which is four spacings of the lower half of the modes. The modes have Bose–Einstein statistics, and the structure is frozen at every temperature. Anharmonicity, the long free paths of sound waves, any electrons' heat and a film's interfaces are left out.", "known_error": "It usually reads low, and it failed its check on films. For about 55 bulk oxide glasses at room temperature, it gave a median 0.8 of the measured value, and 0.65 to 1.1 for eight in ten. About a quarter of those were measured as diffusivities, which we multiplied by our own heat capacities. For 19 oxide and nitride films the median was 0.8 too, but that range was 0.5 to 1.6, and it predicted the changes between one laboratory's films no better than assuming none. In–Zn and In–Ga–Zn oxides read 0.45 to 0.75, and no oxide of Hf or Zr could be checked. Other temperatures are nearly unchecked, and the cold values can be much lower still, as Si₃N₄'s was at 100 K.", "cautions": ["Some of these results are doubtful; see the notes after them."], "at_300_k_w_per_m_k": 0.615, "along_x_y_and_z_at_300_k_w_per_m_k": [0.666, 0.606, 0.572], "by_temperature_w_per_m_k": {"100 K": 0.343, "150 K": 0.45, "200 K": 0.526, "250 K": 0.579, "300 K": 0.615, "400 K": 0.658, "500 K": 0.682, "600 K": 0.696}, "notes_on_the_results": {"cautions": ["In this cell, some interpolated modes away from Γ are imaginary, and are left out."]}}, "dielectric_response": {"method": "Perturbation theory in r²SCAN+rVV10 by our DFT code, on a shifted 2×2×2 mesh, with the ions' part from the harmonic modes at Γ. One soft mode can dominate that part in a cell.", "known_error": "These weren't themselves checked against measurements. In 356 oxide cells both constants were a median 2% above those of a method in VASP, whose static constant erred by about 25% against measured oxides. That one was 1.6 to 1.8 times too high for five of nine films with much La or Zr, and only 0.4 to 0.6 of the four highest measured constants, those of Nb₂O₅, SrTa₂O₆, LaLuO₃ and a bismuth borate.", "electronic_dielectric_constant": 3.93, "static_dielectric_constant": 21.4, "mean_born_charges_e": {"Ba": 2.79, "O": -2.45, "Zr": 4.64}}, "run_times": ["r²SCAN+rVV10 relaxation, perturbation theory with a field and Allen–Feldman sums in our DFT code (100 atoms): 726 s on 16 vCPUs (AMD EPYC)."]}